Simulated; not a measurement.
{"formula": "Cs5CuBi2", "space_group": "R-3m", "property": "relaxed structure and formation energy", "method": {"name": "r²SCAN+rVV10", "program": "our DFT code"}, "notes": ["A learned potential took the relaxation's first steps, and DFT finished it. No distortion of lower symmetry was looked for, except any that an order of spins or orbitals brings, so the crystal may be unstable against one.", "The values with spin–orbit coupling rest on a further run, with no atom moved. All the others leave it out. In our tests on six compounds, our DFT code and VASP differed by 0.01 eV per atom on average in the coupling's effect on the formation energy.", "The hull is built from a list of measured and predicted phases of these elements, in the same method. Most of those were relaxed by a learned potential and then loosely by DFT, which in a few left the potential's cell as it was.", "In our tests the cohesive energies of 22 transition metals missed by 0.4 eV per atom on average, and a compound carries its elements' errors in proportion.", "Without spin–orbit coupling, which lowers free atoms of Tl, Pb, Bi and Po, the cohesive energy is too high.", "A label such as Cs1 counts that element's sites, in the structure's order.", "The formation energy is relative to bcc Cs, fcc Cu and rhombohedral Bi.", "Our list of phases has no other structure of this formula, so none was compared.", "With spin–orbit coupling a gap in r²SCAN+rVV10 is usually too narrow, so it needn't be nearer the real one than the gap without."], "caution": "Some of these results are doubtful; see the notes after them.", "structure": {"cell": {"a": 6.471, "c": 29.751}, "sites": [["Cs", "3a", 0, 0, 0], ["Cs", "6c", 0, 0, 0.1433], ["Cs", "6c", 0, 0, 0.2842], ["Cu", "3b", 0, 0, 0.5], ["Bi", "6c", 0, 0, 0.4142]], "relaxed_in": "r²SCAN+rVV10", "before_relaxation": {"source": "a calculated one from the Alexandria database", "space_group": "R-3m", "cell": {"a": 6.642, "c": 30.618}, "sites": [["Cs", "3a", 0, 0, 0], ["Cs", "6c", 0, 0, 0.1397], ["Cs", "6c", 0, 0, 0.2839], ["Cu", "3b", 0, 0, 0.5], ["Bi", "6c", 0, 0, 0.4146]]}}, "values": {"formation_energy_eV_per_atom": -0.449, "energy_above_hull_meV_per_atom": 31, "cohesive_energy_eV_per_atom": 2.09, "band_gap_eV": 0.95, "gap_is_direct": false, "least_direct_gap_eV": 1.37, "density_g_per_cm3": 5.29, "volume_Å3_per_atom": 44.96, "magnetic_order": "none", "formation_energy_with_spin_orbit_eV_per_atom": -0.437, "band_gap_with_spin_orbit_eV": 0.78, "least_direct_gap_with_spin_orbit_eV": 1.09, "dimensions_of_bonding": 3, "is_polar": false, "nearest_neighbours_Å": {"Cu–Bi": 2.55, "Cs–Cu": 3.8, "Cs–Bi": 3.85, "Cs–Cs": 3.99}, "neighbours": {"Cs1": "8 Cs (6 at 4.01 and 2 at 4.26 Å) and 6 Bi at 4.44 Å", "Cs2": "3 Cu at 3.80 Å, 8 Cs at 3.99 to 4.67 Å and 3 Bi at 4.17 Å [3 more Bi at 4.95 Å]", "Cs3": "4 Bi (3 at 3.85 and 1 at 3.87 Å) and 10 Cs at 4.01 to 4.75 Å", "Cu": "2 Bi at 2.55 Å (180° apart) and 6 Cs at 3.80 Å", "Bi": "1 Cu at 2.55 Å and 10 Cs at 3.85 to 4.44 Å [3 more Cs at 4.95 Å]"}, "lowest_mixture_of_other_formulas": [{"formula": "Cs3Bi", "space_group": "Fm-3m", "share_of_atoms": 0.5, "formation_energy_eV_per_atom": -0.538, "structure_is_from": "the Materials Project"}, {"formula": "Cs2Bi", "space_group": "Pnma", "share_of_atoms": 0.375, "formation_energy_eV_per_atom": -0.561, "structure_is_by_analogy": true}, {"formula": "Cu", "share_of_atoms": 0.125}], "energy_above_that_mixture_meV_per_atom": 31}, "notes_on_the_results": {"notes": ["The relaxed crystal is itself among the listed phases, one from Alexandria.", "No moments survive from a start with parallel spins.", "The band gap is indirect, from the zone-boundary point k = (0.5, 0, 0.5) to Γ. The least direct gap lies at Γ. Here k is in the reciprocal axes of the conventional cell.", "At its size, the gap in r²SCAN+rVV10 is typically 20 to 40% too narrow, by our tests, and can be under half the real one."], "on_the_method": {"known_error": "On compounds with a large volume per atom in our tests, it missed measured formation enthalpies by 0.06 eV per atom and volumes by 1.7% on average. Its competing phases and elements may have used any of our builds. Put on one zero, their energies agreed within 0.13 meV per atom in nine of ten, but about one magnetic run in fifty ended in another state."}}, "run_times": {"relaxation_and_ground_state": ["The learned potential PET-MAD, first guess at the structure, which DFT may not use (8 atoms): 11 s on 4 vCPUs (AMD EPYC).", "Our DFT code, r²SCAN+rVV10 single point, 2 runs (8 atoms): 9 s (25 k-points) and 16 s (36 k-points, spin-polarised) on 4 vCPUs (Intel Xeon).", "Our DFT code, r²SCAN+rVV10 relaxation (8 atoms, 49 k-points, 6 steps): 26 s on 4 vCPUs (Intel Xeon).", "Our DFT code, r²SCAN+rVV10 relaxation (8 atoms, 108 k-points, 2 steps): 17 s on 16 vCPUs (Intel Xeon).", "Our DFT code, r²SCAN+rVV10 single point with band energies, 2 runs (8 atoms, 36 k-points): 18 s (bands at 19 k-points) and 25 s (bands at 40 k-points) on 4 vCPUs (Intel Xeon).", "Our DFT code, r²SCAN+rVV10+SOC single point with band energies, 2 runs (8 atoms, 25 k-points): 11 s (bands at 7 k-points) and 17 s (with a search for the band edges over many further k-points) on 16 vCPUs (Intel Xeon).", "Together these used 19 vCPU-minutes."]}}